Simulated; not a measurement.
{"formula": "C12H9Cl4NO", "space_group": "P-1", "property": "Bader charges", "method": {"name": "r²SCAN+rVV10, with Bader's analysis of the density", "program": "our DFT code", "known_error": "In our tests on over 100 crystals, our DFT code's and VASP's mean charges of an element differed by 0.01 e in the median, and by about 0.3 e at most, in perchlorates, where our DFT code's match a calculation with all the electrons."}, "notes": ["Sites are numbered by element in the order of the structure's list, and are given only where an element's atoms differ by 0.05 e or more.", "A Bader charge is not an oxidation state: in a salt it's usually smaller, and in an alloy it also counts how the atoms share the space.", "Our own script averages the atoms' charges, and gives any maximum of the density on a bond between two like atoms of a non-metal or metalloid to those atoms.", "The remaining notes are on the crystal's structure and ground state.", "In a crystal of molecules, the gap in r²SCAN+rVV10 was typically 35 to 45% narrower than by G₀W₀ in our tests."], "structure": {"cell": {"a": 7.089, "b": 9.268, "c": 10.701, "alpha": 98.82, "beta": 107.71, "gamma": 102.66}, "sites": [["C", "2i", 0.029, 0.1329, 0.3996], ["C", "2i", 0.0727, 0.2555, 0.5065], ["C", "2i", 0.0828, 0.6766, 0.4906], ["C", "2i", 0.1561, 0.352, 0.9932], ["C", "2i", 0.1607, 0.9209, 0.7041], ["C", "2i", 0.1756, 0.3966, 0.8787], ["C", "2i", 0.2346, 0.4578, 0.1173], ["C", "2i", 0.274, 0.5461, 0.8867], ["C", "2i", 0.2748, 0.7276, 0.5926], ["C", "2i", 0.3138, 0.8493, 0.7004], ["C", "2i", 0.3287, 0.6092, 0.1243], ["C", "2i", 0.3526, 0.6546, 0.0094], ["H", "2i", 0.0542, 0.5821, 0.4075], ["H", "2i", 0.1124, 0.3125, 0.7834], ["H", "2i", 0.1902, 1.0161, 0.7868], ["H", "2i", 0.2233, 0.295, 0.5852], ["H", "2i", 0.2889, 0.5805, 0.7969], ["H", "2i", 0.3951, 0.674, 0.5887], ["H", "2i", 0.3815, 0.1321, 0.2157], ["H", "2i", 0.4674, 0.8221, 0.9367], ["H", "2i", 0.4555, -0.008, 0.1452], ["O", "2i", 0.4514, 0.8001, 0.0238], ["N", "2i", 0.5019, 0.8948, 0.8101], ["Cl", "2i", 0.0319, 0.165, 0.9801], ["Cl", "2i", 0.2199, 0.0437, 0.3951], ["Cl", "2i", 0.218, 0.4014, 0.2604], ["Cl", "2i", 0.4194, 0.7442, 0.2742]], "relaxed_in": "r²SCAN+rVV10", "starting_structure": "a measured one from the Crystallography Open Database"}, "values": {"mean_charges_e": {"C": 0.12, "H": 0.22, "O": -1.23, "N": -1.22, "Cl": -0.23}, "charges_of_unlike_sites_e": {"C1": 0.03, "C2": 0.0, "C3": -0.02, "C4": 0.1, "C5": 0.03, "C6": 0.03, "C7": 0.13, "C8": 0.0, "C9": -0.03, "C10": 0.37, "C11": 0.12, "C12": 0.65, "H1": 0.07, "H2": 0.09, "H3": 0.09, "H4": 0.07, "H5": 0.07, "H6": 0.06, "H7": 0.42, "H8": 0.63, "H9": 0.46, "Cl1": -0.23, "Cl2": -0.26, "Cl3": -0.21, "Cl4": -0.2}, "mean_basin_volumes_Å3": {"C": 10.0, "H": 5.3, "O": 15.9, "N": 14.5, "Cl": 29.0}}, "ground_state": {"method": "r²SCAN+rVV10", "program": "our DFT code", "energy_above_hull_meV_per_atom": 263, "magnetic_order": "none"}, "run_times": {"this_property": ["Our DFT code, r²SCAN+rVV10 single point with Bader charges (54 atoms, 60 k-points): 42 s on 16 vCPUs (Intel Xeon)."]}}